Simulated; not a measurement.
{"formula": "Sr2InGaS5", "space_group": "Cmc2_1", "property": "electric field gradients and quadrupole couplings", "method": {"name": "r²SCAN", "program": "dft", "known_error": "In our tests on 74 crystals, 83 quadrupole couplings of various elements lay typically 10% from the measured ones, and within 25% four times in five, though small ones can be far off."}, "notes": ["The gradients are for atoms at rest. Vzz is the tensor's principal value of largest size. A coupling is the size of eQVzz/h, for the isotope's tabulated quadrupole moment Q (Stone, IAEA, INDC(NDS)-0833, 2021). A site's number counts its element's sites in the structure's order.", "Spin–orbit coupling is left out, which can move the gradients at and beside In. In our tests it moved some heavy elements' by next to nothing, and Bi's in Bi₂Se₃ by over half.", "The remaining notes are on the crystal's structure and ground state.", "The gap in r²SCAN is typically 20 to 30% too narrow, by our tests."], "structure": {"cell": {"a": 3.868, "b": 18.013, "c": 12.096}, "sites": [["Sr", "4a", 0, 0.1134, 0], ["Sr", "4a", 0, 0.1227, 0.3698], ["In", "4a", 0, 0.2186, 0.6521], ["Ga", "4a", 0, 0.4399, 0.2379], ["S", "4a", 0, 0.0471, 0.6324], ["S", "4a", 0, 0.2854, 0.0081], ["S", "4a", 0, 0.3171, 0.2971], ["S", "4a", 0, 0.3557, 0.6814], ["S", "4a", 0, 0.4979, 0.4005]], "relaxed_in": "r²SCAN", "starting_structure": "a calculated one from the Alexandria database"}, "values": {"sites": {"Sr1": {"Vzz_1e21_V_per_m2": -4.38, "asymmetry": 0.58, "isotope": "87Sr", "quadrupole_coupling_size_MHz": 32.3, "highest_NQR_line_MHz": 5.23}, "Sr2": {"Vzz_1e21_V_per_m2": -2.97, "asymmetry": 0.52, "isotope": "87Sr", "quadrupole_coupling_size_MHz": 21.9, "highest_NQR_line_MHz": 3.57}, "In": {"Vzz_1e21_V_per_m2": 3.18, "asymmetry": 0.14, "isotope": "115In", "quadrupole_coupling_size_MHz": 59.4, "highest_NQR_line_MHz": 9.89}, "Ga": {"Vzz_1e21_V_per_m2": -4.01, "asymmetry": 0.67, "Vzz_axis": "towards a neighbouring S", "isotope": "69Ga", "quadrupole_coupling_size_MHz": 16.6, "highest_NQR_line_MHz": 8.87}, "S1": {"Vzz_1e21_V_per_m2": 10.1, "asymmetry": 0.62, "isotope": "33S", "quadrupole_coupling_size_MHz": 16.9, "highest_NQR_line_MHz": 9.0}, "S2": {"Vzz_1e21_V_per_m2": -7.5, "asymmetry": 0.78, "isotope": "33S", "quadrupole_coupling_size_MHz": 12.6, "highest_NQR_line_MHz": 6.9}, "S3": {"Vzz_1e21_V_per_m2": -3.41, "asymmetry": 0.31, "isotope": "33S", "quadrupole_coupling_size_MHz": 5.72, "highest_NQR_line_MHz": 2.9}, "S4": {"Vzz_1e21_V_per_m2": 8.35, "asymmetry": 0.39, "isotope": "33S", "quadrupole_coupling_size_MHz": 14.0, "highest_NQR_line_MHz": 7.19}, "S5": {"Vzz_1e21_V_per_m2": 9.81, "asymmetry": 0.16, "isotope": "33S", "quadrupole_coupling_size_MHz": 16.5, "highest_NQR_line_MHz": 8.27}}}, "ground_state": {"method": "r²SCAN", "program": "dft", "energy_above_hull_meV_per_atom": 20, "magnetic_order": "none"}, "notes_on_the_results": {"notes": ["By Löwdin's projections, Ga's p orbital along the axis of Vzz holds 0.57 electrons, and the two across it 0.56 each on average. These counts move charge from anions to cations, so they compare only between sites with like neighbours, and to about 0.03 electron. In our tests an imbalance of under 0.2 electron followed the gradient poorly."]}, "run_times": {"this_property": ["r²SCAN single point with electric field gradients (18 atoms, 120 k-points): 30 s on 4 vCPUs (AMD EPYC).", "r²SCAN single point (18 atoms, 120 k-points): 63 s on 4 vCPUs (AMD EPYC).", "Together these used 6.2 vCPU-minutes."]}}